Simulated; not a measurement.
{"property": "core-level binding energies and their shifts (XPS)", "surface": "bare Ru(0001)", "species": "What this step leaves on the surface.", "step": "Dissociative adsorption, on bare Ru(0001): Pt(MeCp)Me₃ dissociates at a C–H bond of the ring's methyl", "equation": "Pt(MeCp)Me₃ → C₉H₁₅Pt* + H*", "notation": "A star marks what is bound to the surface. MeCp is methylcyclopentadienyl and Me is methyl.", "molecules": ["Pt(MeCp)Me₃, trimethyl(methylcyclopentadienyl)platinum"], "structure_from": "r²SCAN+rVV10 in our DFT code relaxed it, after a search with a learned potential. In that functional the step's energy is -2.52 eV, where a negative one is downhill. That doesn't show that the step occurs, and the product may have lower forms.", "series": ["Core levels after a step on several surfaces: Pt(MeCp)Me₃ dissociates at a C–H bond of the ring's methyl, changing the surface"], "slab": "The slab was cut from the bulk crystal, with 4 atomic layers. The lowest 2 are held at the bulk's places. Here its cell has 64 Ru, Pt, 9 C and 16 H in all, on 1.01 nm², which makes 0.99 of the added species per nm².", "definition": "A binding energy is the energy that takes one electron out of that atom's core shell, with the other electrons relaxed and the nuclei held, as in the main line of an X-ray photoelectron spectrum (XPS). It counts from the Fermi level. For a shift from a gas, the clean face's work function is added. A shift is this line less the other, so that a positive one is a higher binding energy. Its initial-state part is the change in the depth of the shell's Kohn–Sham level without a hole, and its final-state part is the rest, which is negative where the hole is better screened. Satellites, multiplets and vibrations are left out.", "method": "Plane-wave PAW DFT in VASP 6.6.1, in r²SCAN, RPBE and PBEsol, all on that one structure, with a cutoff of 450 eV, real-space projectors, Gaussian smearing of 0.15 eV, a shifted 3×3 mesh, and the Coulomb kernel cut off across the vacuum. The PAW files are Ru, Pt, C and H. Each energy is the difference of two self-consistent total energies, with and without the hole (ΔSCF). The hole is spherical and has no spin, and the rest of the core is frozen. The runs have no spin. The electron goes to the Fermi level. Our own classical correction, for a charge and its mirror image with the calculated dipole, takes out the repulsion of the hole's periodic images. Charges are Bader's, from critic2, and count the hole's own. They're only a rough guide to a shift, since a hole makes its atom's basin swell, and the border between two atoms of one element moves easily. So a species' gain of Bader electrons overstates what the hole draws from the slab, most of all where its atom is bonded to the surface. A bond here is a distance within about 0.4 Å of the sum of two covalent radii.", "scale": "The calculation gives only differences, so each functional is made to match one measured line of each element, which no shift depends on: Pt 4f7/2 at 71.07 eV from the Fermi level in platinum (as given by NIST Technical Note 1289); C 1s at 290.84 eV in CH4 gas (as given by Wang and Chong, 2025); Ru 3d5/2 at 280 eV from the Fermi level in ruthenium (as given by the X-Ray Data Booklet).", "known_errors": "Our lab check was on faces of metals, clean and with atoms or small molecules. r²SCAN missed 19 measured shifts of the substrate's own top atoms by 0.07 eV on average, or 20% of their mean size (RPBE by 0.06 eV and PBEsol by 0.06 eV), and by 0.1 at most, and had the right sign in 15 of the 15 of 0.2 eV or more. It missed 34 binding energies by 0.20 eV on average, or 0.05% (RPBE by 0.26 eV and PBEsol by 0.27 eV), and by 0.7 at most. In a change of those from one species or surface to another it missed by 0.29 eV, or 23% of the changes' mean size. That met our own marks. It had no case like this one, with such a species on this sort of substrate, so these values' errors may be larger. A transition metal's own line in a compound is less sure: r²SCAN missed 6 measured shifts of Ti, Cr, Fe and Co between gases by 0.45 eV on average, or 18% (HSE06 by 0.30 eV). The scale of Pt is set in a metallic crystal, and carries over to other materials less well. On such scales r²SCAN's binding energies of gases were off from measurements by -0.1 to +0.1 eV for Sn, -1.2 to -0.3 eV for Ti, -1.1 to -0.3 eV for Cr, +0.3 to +0.4 eV for Fe and +0.2 to +0.9 eV for Co (at most 0.3%), and no other element was tested. A distance between such a line and another element's has that error too, and shifts between like compounds should be surer. On the molecules by which we chose the PAW files, r²SCAN's shifts differed on average from those of all-electron PySCF, whose whole core relaxes, by 0.03 eV for Pt (2%; 3 molecules; 0.05 eV in the final-state part alone), 0.05 eV for C (1%; 10 molecules; 0.03 eV in the final-state part alone) and 0.34 eV for Ru (5%; 3 molecules; 0.07 eV in the final-state part alone). In tests on Al, Cu or Ru, a line moved by 0.02 eV on average and 0.07 at most with the holes twice as far apart, at the same coverage (6 holes, in PBEsol); by 0.01 eV on average and 0.02 at most with a finer k-mesh (6 holes, in PBEsol); by 0.04 eV on average and 0.14 at most with a cutoff of 600 eV and exact projectors (6 holes, in r²SCAN). At the top of a tall species the holes' distance moved one by 0.11 eV. No thicker slab of a metal was tested. No shift of a surface species from a free molecule was checked against measurements, and such a one also has the error of the face's vacuum level. The lines are for this coverage, and include the field of the species in the other cells. In three PBEsol tests outside metals, a quarter of the coverage moved a line by 0.14 to 0.37 eV, or 14 to 27% of the species' change to the vacuum level. A line also depends on its structure: bonds 0.02 Å shorter moved one molecule's Hf 4f by 0.22 eV.", "substrate": {"about": "Its own lines are of a hole in a supercell of 96 atoms of the bulk crystal, at the slab's calculated lattice. The scales' crystals have lattices of their own, so even a pure metal's line can differ a little from the one that sets its scale.", "binding_energy_eV": {"Ru 3d5/2": {"r²SCAN": 279.99, "RPBE": 280.0, "PBEsol": 279.99}}, "clean_face's_work_function_eV": {"r²SCAN": 5.05, "RPBE": 4.87, "PBEsol": 5.17}, "work_function_with_the_species_in_r²SCAN_eV": 3.5}, "lines": [{"line": "Pt 4f7/2", "atom": "Pt1", "which_is": "Pt in C9H15Pt, bonded to 8 C", "atoms_like_it_with_itself": 1, "bond_lengths_ang": {"C": "2.04 to 2.48"}, "height_over_the_clean_face's_outermost_heavy_atom_ang": 4.3, "doubt": "The hole draws much of an electron from the slab, although it lies over 4 Å above the surface. That state may be weak in a spectrum, whose main line would then lie higher.", "binding_energy_eV": {"r²SCAN": 73.61, "RPBE": 73.33, "PBEsol": 73.22}, "shifts": [{"from": "free Pt(MeCp)Me3's Pt bonded to 8 C", "eV": {"r²SCAN": -0.34, "RPBE": -0.53, "PBEsol": -0.31}, "initial-state_part_in_r²SCAN_eV": 1.92, "final-state_part_in_r²SCAN_eV": -2.26}], "in_r²SCAN": {"bader_charge_without_and_with_the_hole_e": [0.51, 0.47], "species'_gain_of_bader_electrons_with_the_hole": 0.93, "correction_for_the_hole's_images_already_included_eV": 0.0}}, {"line": "C 1s", "atom": "C2", "which_is": "C in C9H15Pt, bonded to 2 H and C, and to Ru of the surface", "atoms_like_it_with_itself": 1, "bond_lengths_ang": {"H": [1.09, 1.09], "C": [1.45], "surface Ru": [2.17]}, "height_over_the_clean_face's_outermost_heavy_atom_ang": 2.2, "binding_energy_eV": {"r²SCAN": 283.7, "RPBE": 283.73, "PBEsol": 283.78}, "shifts": [{"from": "free Pt(MeCp)Me3's C bonded to 3 H and C", "eV": {"r²SCAN": -2.06, "RPBE": -2.13, "PBEsol": -1.85}, "initial-state_part_in_r²SCAN_eV": 1.11, "final-state_part_in_r²SCAN_eV": -3.17}], "in_r²SCAN": {"bader_charge_without_and_with_the_hole_e": [-0.16, -1.14], "species'_gain_of_bader_electrons_with_the_hole": 0.74, "correction_for_the_hole's_images_already_included_eV": -0.01}}, {"line": "C 1s", "atom": "C3", "which_is": "C in C9H15Pt, bonded to H, 2 C and Pt, and to Ru of the surface", "atoms_like_it_with_itself": 2, "bond_lengths_ang": {"H": [1.08], "C": [1.46, 1.48], "Pt": [2.42], "surface Ru": [2.24]}, "height_over_the_clean_face's_outermost_heavy_atom_ang": 2.2, "binding_energy_eV": {"r²SCAN": 284.64, "RPBE": 284.67, "PBEsol": 284.74}, "shifts": [{"from": "free Pt(MeCp)Me3's C bonded to H, 2 C and Pt (the mean of 2 such atoms, at 289.99 eV in r²SCAN)", "eV": {"r²SCAN": -0.3, "RPBE": -0.4, "PBEsol": -0.2}, "initial-state_part_in_r²SCAN_eV": 1.93, "final-state_part_in_r²SCAN_eV": -2.23}], "in_r²SCAN": {"bader_charge_without_and_with_the_hole_e": [-0.24, -1.22], "species'_gain_of_bader_electrons_with_the_hole": 0.78, "correction_for_the_hole's_images_already_included_eV": -0.01}}, {"line": "C 1s", "atom": "C4", "which_is": "C in C9H15Pt, bonded to H, 2 C and Pt, and to Ru of the surface", "atoms_like_it_with_itself": 2, "bond_lengths_ang": {"H": [1.08], "C": [1.46, 1.48], "Pt": [2.41], "surface Ru": [2.32]}, "height_over_the_clean_face's_outermost_heavy_atom_ang": 2.2, "binding_energy_eV": {"r²SCAN": 285.0, "RPBE": 285.0, "PBEsol": 285.08}, "shifts": [{"from": "free Pt(MeCp)Me3's C bonded to H, 2 C and Pt (the mean of 2 such atoms, at 290.23 eV in r²SCAN, which lie from 290.20 to 290.27)", "eV": {"r²SCAN": -0.19, "RPBE": -0.29, "PBEsol": -0.09}, "initial-state_part_in_r²SCAN_eV": 2.22, "final-state_part_in_r²SCAN_eV": -2.41}], "in_r²SCAN": {"bader_charge_without_and_with_the_hole_e": [-0.2, -1.2], "species'_gain_of_bader_electrons_with_the_hole": 0.81, "correction_for_the_hole's_images_already_included_eV": -0.01}}, {"line": "C 1s", "atom": "C5", "which_is": "C in C9H15Pt, bonded to 3 C and Pt", "atoms_like_it_with_itself": 1, "bond_lengths_ang": {"C": [1.45, 1.46, 1.46], "Pt": [2.48]}, "height_over_the_clean_face's_outermost_heavy_atom_ang": 2.2, "binding_energy_eV": {"r²SCAN": 285.42, "RPBE": 285.38, "PBEsol": 285.5}, "shifts": [{"from": "free Pt(MeCp)Me3's C bonded to 3 C and Pt", "eV": {"r²SCAN": -0.06, "RPBE": -0.2, "PBEsol": 0.0}, "initial-state_part_in_r²SCAN_eV": 2.26, "final-state_part_in_r²SCAN_eV": -2.32}], "in_r²SCAN": {"bader_charge_without_and_with_the_hole_e": [-0.13, -1.17], "species'_gain_of_bader_electrons_with_the_hole": 0.81, "correction_for_the_hole's_images_already_included_eV": 0.0}}, {"line": "C 1s", "atom": "C6", "which_is": "C in C9H15Pt, bonded to 3 H and Pt", "atoms_like_it_with_itself": 3, "bond_lengths_ang": {"H": [1.09, 1.09, 1.09], "Pt": [2.04]}, "height_over_the_clean_face's_outermost_heavy_atom_ang": 5.5, "doubt": "The hole draws much of an electron from the slab, although it lies over 4 Å above the surface. That state may be weak in a spectrum, whose main line would then lie higher.", "binding_energy_eV": {"r²SCAN": 284.48, "RPBE": 284.45, "PBEsol": 284.46}, "shifts": [{"from": "free Pt(MeCp)Me3's C bonded to 3 H and Pt", "eV": {"r²SCAN": 0.25, "RPBE": 0.06, "PBEsol": 0.25}, "initial-state_part_in_r²SCAN_eV": 2.25, "final-state_part_in_r²SCAN_eV": -2.0}], "in_r²SCAN": {"bader_charge_without_and_with_the_hole_e": [-0.12, -1.05], "species'_gain_of_bader_electrons_with_the_hole": 0.85, "range_of_the_like_atoms'_initial-state_shifts_from_this_one_eV": [-0.05, 0.01], "correction_for_the_hole's_images_already_included_eV": -0.05}}, {"line": "Ru 3d5/2", "atom": "Ru7", "which_is": "surface Ru bonded to 9 Ru, and to 2 C of the species", "atoms_like_it_with_itself": 1, "bond_lengths_ang": {"Ru": "2.66 to 2.74", "species C": [2.32, 2.33]}, "height_over_the_clean_face's_outermost_heavy_atom_ang": 0.1, "binding_energy_eV": {"r²SCAN": 279.65, "RPBE": 279.68, "PBEsol": 279.69}, "shifts": [{"from": "the substrate's own line", "eV": {"r²SCAN": -0.34, "RPBE": -0.32, "PBEsol": -0.3}, "initial-state_part_in_r²SCAN_eV": -0.34, "final-state_part_in_r²SCAN_eV": 0.0}], "in_r²SCAN": {"bader_charge_without_and_with_the_hole_e": [0.04, -0.24], "correction_for_the_hole's_images_already_included_eV": 0.0}}, {"line": "Ru 3d5/2", "atom": "Ru8", "which_is": "surface Ru bonded to H and 9 Ru", "atoms_like_it_with_itself": 3, "bond_lengths_ang": {"H": [1.91], "Ru": "2.57 to 2.73"}, "height_over_the_clean_face's_outermost_heavy_atom_ang": 0.0, "binding_energy_eV": {"r²SCAN": 279.65, "RPBE": 279.66, "PBEsol": 279.67}, "shifts": [{"from": "the substrate's own line", "eV": {"r²SCAN": -0.35, "RPBE": -0.34, "PBEsol": -0.32}, "initial-state_part_in_r²SCAN_eV": -0.28, "final-state_part_in_r²SCAN_eV": -0.07}], "in_r²SCAN": {"bader_charge_without_and_with_the_hole_e": [0.0, -0.28], "range_of_the_like_atoms'_initial-state_shifts_from_this_one_eV": [-0.02, 0.05], "correction_for_the_hole's_images_already_included_eV": 0.0}}, {"line": "Ru 3d5/2", "atom": "Ru9", "which_is": "surface Ru bonded to 9 Ru, and to C of the species", "atoms_like_it_with_itself": 3, "bond_lengths_ang": {"Ru": "2.56 to 2.76", "species C": [2.24]}, "height_over_the_clean_face's_outermost_heavy_atom_ang": 0.0, "binding_energy_eV": {"r²SCAN": 279.7, "RPBE": 279.73, "PBEsol": 279.75}, "shifts": [{"from": "the substrate's own line", "eV": {"r²SCAN": -0.29, "RPBE": -0.27, "PBEsol": -0.24}, "initial-state_part_in_r²SCAN_eV": -0.27, "final-state_part_in_r²SCAN_eV": -0.02}], "in_r²SCAN": {"bader_charge_without_and_with_the_hole_e": [0.09, -0.21], "correction_for_the_hole's_images_already_included_eV": 0.0}}], "agreement_of_the_functionals": {"shifts_whose_sign_they_agree_on": 6, "shifts_whose_sign_they_disagree_on": 0, "other_shifts_within_0.1_eV_of_zero_in_one_or_more": 3, "their_mean_span": "0.16 eV, or 34% of the shifts' mean size"}, "clean_face's_top_atoms'_binding_energies_in_r²SCAN_eV": ["Ru bonded to 9 Ru, 0.0 Å deep: 279.65", "Ru bonded to 12 Ru, 2.0 Å deep: 280.16"], "structure": {"about": "In Å, with z along the outward normal. The atoms with lines are numbered, and the rest of the species and the slab's nearest atoms follow.", "cell_ang": [[10.788, 0.0, 0.0], [-5.394, 9.343, 0.0], [0.0, 0.0, 23.0]], "atoms": ["Pt1 0.00 0.00 0.00", "C2 -2.38 1.36 -2.10", "C3 0.21 1.22 -2.08", "C4 1.21 0.12 -2.08", "C5 -1.13 0.64 -2.11", "C6 -0.01 -1.61 1.25", "Ru7 1.43 -0.83 -4.18", "Ru8 1.46 3.85 -4.27", "Ru9 0.10 1.52 -4.30", "C -0.97 -0.82 -2.07", "C 0.48 -1.13 -2.08", "H -1.74 -1.51 -1.75", "H -2.30 2.37 -1.68", "H -3.21 0.80 -1.68", "H 0.43 2.24 -1.77", "H 2.24 0.25 -1.76", "H 0.88 -2.09 -1.75", "C -1.40 0.84 1.21", "H -1.37 1.92 1.06", "H -1.24 0.61 2.26", "H -2.37 0.45 0.89", "C 1.42 0.81 1.22", "H 1.62 1.82 0.84", "H 2.32 0.20 1.15", "H 1.09 0.86 2.25", "H 0.84 -2.24 0.98", "H 0.07 -1.32 2.29", "H -0.94 -2.15 1.09", "H 0.09 4.62 -3.19", "Ru -2.62 1.51 -4.25", "Ru -1.28 -0.86 -4.29", "Ru 1.45 2.28 -6.34", "Ru 2.78 4.62 -6.34", "Ru -1.27 2.28 -6.34", "Ru 0.10 -0.07 -6.35", "Ru 0.09 4.62 -6.34", "Ru 1.44 -2.39 -6.34", "Ru 2.78 -0.06 -6.34", "Ru 4.12 3.84 -4.30", "Ru 2.78 6.16 -4.30", "Ru 2.79 -3.18 -4.29", "Ru 2.83 1.51 -4.30", "Ru 0.09 6.19 -4.25", "Ru -1.27 3.87 -4.28", "Ru 4.15 -0.84 -4.29", "Ru 0.10 -3.22 -4.30", "Ru 6.79 -0.86 -4.30", "Ru 5.47 1.50 -4.29", "Ru 1.44 -5.49 -4.30"]}, "run_times": ["the ground state of a slab in VASP, in PBEsol and then RPBE and then r²SCAN (90 atoms): 1,895 s on 16 vCPUs (AMD EPYC).", "a core hole of a slab in VASP, in PBEsol and then RPBE and then r²SCAN, 9 runs (90 atoms): 1,436 to 2,500 s each on 16 vCPUs (AMD EPYC, Intel Xeon)."]}